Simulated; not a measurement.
{"material": "amorphous Zn₇₉In₂₁ oxide", "nominal_atomic_percent": {"In": 9.98, "O": 52.49, "Zn": 37.53}, "how_its_cells_were_made": "The learned potential PET-MAD-S 1.6 cooled 6 melts of about 100 atoms (starting temperature 2800 to 3200 K) at 61 to 180 K/ps, with its pressure corrected to DFT's, to 45% of their starting temperature, and then to 300 K in a few ps. VASP, in r²SCAN+rVV10 without spin, then relaxed each glass's atoms and volume at 0 K. Springs kept the hot anions from pairing. So fast a quench leaves more disorder than a real glass has, and the composition may really crystallise or unmix.", "cell": "Number 2 of 6. One cell's values scatter about the glass's.", "atoms_in_the_cell": {"In": 10, "O": 52, "Zn": 37}, "structure": {"method": "A learned potential's quench, last relaxed in r²SCAN+rVV10 by our DFT code.", "cubic_cell_side_angstrom": 10.719, "positions_angstrom": {"In": [[9.53, 0.38, 3.33], [0.91, 5.14, 7.82], [6.1, 5.94, 4.5], [6.31, 9.15, 4.19], [4.8, 1.59, 3.99], [2.12, 0.35, 9.69], [3.67, 5.02, 2.14], [0.27, 0.25, 7.07], [7.75, 5.48, 7.84], [2.19, 6.58, 10.53]], "O": [[6.08, 1.54, 0.68], [10.07, 4.13, 0.28], [2.75, 6.07, 3.77], [7.88, 3.37, 2.29], [5.39, 3.89, 10.46], [10.49, 4.44, 3.81], [4.02, 3.22, 7.76], [0.34, 6.74, 9.32], [2.33, 8.88, 5.34], [3.86, 0.92, 5.77], [6.35, 2.32, 5.2], [8.56, 0.13, 1.49], [0.69, 10.64, 0.43], [1.72, 5.14, 1.42], [7.71, 7.35, 6.94], [0.51, 9.84, 3.16], [6.77, 10.07, 6.15], [0.08, 2.02, 2.61], [7.76, 4.94, 5.3], [4.32, 2.99, 2.51], [2.21, 4.74, 9.45], [4.48, 9.03, 7.94], [5.62, 6.07, 8.19], [10.38, 7.08, 4.0], [9.53, 7.67, 1.07], [6.32, 8.84, 0.36], [9.67, 4.54, 7.74], [4.71, 4.76, 5.6], [5.22, 7.67, 5.35], [6.16, 0.23, 3.23], [5.99, 0.54, 8.66], [3.15, 0.43, 2.8], [9.02, 9.42, 9.32], [1.11, 1.14, 5.39], [1.49, 3.86, 6.13], [2.02, 8.11, 1.14], [8.58, 1.69, 9.85], [1.51, 9.52, 8.35], [9.08, 1.88, 4.7], [7.79, 6.23, 9.93], [4.26, 6.42, 0.44], [10.31, 9.02, 6.56], [2.49, 6.4, 7.07], [1.36, 1.62, 8.24], [7.11, 3.44, 8.02], [3.79, 10.46, 0.07], [5.65, 5.39, 2.52], [7.08, 7.41, 3.19], [2.56, 2.25, 0.11], [9.05, 1.01, 7.32], [8.57, 9.41, 4.2], [4.57, 8.52, 2.85]], "Zn": [[9.64, 5.94, 10.6], [8.05, 8.14, 10.47], [0.26, 2.76, 4.7], [9.63, 0.15, 10.56], [0.32, 8.88, 1.4], [8.46, 8.87, 6.12], [8.9, 7.9, 2.9], [10.56, 8.43, 8.51], [8.07, 2.01, 0.95], [6.59, 10.48, 1.4], [9.38, 5.67, 4.81], [0.91, 5.9, 3.04], [5.07, 0.0, 6.98], [6.31, 2.34, 9.51], [9.04, 2.78, 8.26], [1.43, 0.86, 2.04], [2.72, 8.39, 7.25], [3.37, 9.38, 1.67], [2.77, 5.04, 5.36], [4.13, 1.5, 1.11], [5.8, 5.78, 10.1], [1.17, 3.61, 0.16], [2.42, 10.68, 4.61], [7.74, 1.02, 5.82], [5.18, 9.68, 9.67], [4.05, 5.27, 7.54], [7.85, 0.08, 8.56], [5.82, 7.8, 7.23], [7.79, 3.27, 4.23], [3.52, 7.78, 4.31], [2.55, 2.26, 6.77], [9.87, 3.69, 2.12], [6.07, 3.63, 1.6], [5.66, 3.32, 6.68], [0.44, 8.66, 4.79], [3.67, 3.41, 9.65], [5.65, 7.35, 1.68]]}}, "density": {"method": "The volume that VASP's r²SCAN+rVV10 gave after the learned potential's quench.", "known_error": "It was 4% from the measured density (root mean square) in 45 oxide glasses and dense films.", "g_per_cm3": 5.93}, "thermal_conductivity": {"method": "Calculated by the harmonic theory of Allen and Feldman, in r²SCAN+rVV10 without spin, by our plane-wave PAW DFT code. That relaxed the cell's atoms again at its volume, to 0.003 eV/Å, and found its force constants by perturbation theory, at 500 eV and Γ. They were interpolated to 4×4×4 wavevectors, with the long-ranged forces of the Born charges. A mode's diffusivity sums its couplings to the others by the heat flux, and we gave that sum's delta function a Gaussian's standard deviation of 0.91 meV, which is four spacings of the lower half of the modes. The modes have Bose–Einstein statistics, and the structure is frozen at every temperature. Anharmonicity, the long free paths of sound waves, any electrons' heat and a film's interfaces are left out.", "known_error": "It usually reads low, and it failed its check on films. For about 55 bulk oxide glasses at room temperature, it gave a median 0.8 of the measured value, and 0.65 to 1.1 for eight in ten. About a quarter of those were measured as diffusivities, which we multiplied by our own heat capacities. For 19 oxide and nitride films the median was 0.8 too, but that range was 0.5 to 1.6, and it predicted the changes between one laboratory's films no better than assuming none. In–Zn and In–Ga–Zn oxides read 0.45 to 0.75, and no oxide of Hf or Zr could be checked. Other temperatures are nearly unchecked, and the cold values can be much lower still, as Si₃N₄'s was at 100 K.", "at_300_k_w_per_m_k": 0.807, "along_x_y_and_z_at_300_k_w_per_m_k": [0.851, 0.787, 0.783], "by_temperature_w_per_m_k": {"100 K": 0.48, "150 K": 0.616, "200 K": 0.706, "250 K": 0.767, "300 K": 0.807, "400 K": 0.856, "500 K": 0.881, "600 K": 0.896}}, "dielectric_response": {"method": "Perturbation theory in r²SCAN+rVV10 by our DFT code, on a shifted 2×2×2 mesh, with the ions' part from the harmonic modes at Γ. One soft mode can dominate that part in a cell.", "known_error": "These weren't themselves checked against measurements. In 356 oxide cells both constants were a median 2% above those of a method in VASP, whose static constant erred by about 25% against measured oxides. That one was 1.6 to 1.8 times too high for five of nine films with much La or Zr, and only 0.4 to 0.6 of the four highest measured constants, those of Nb₂O₅, SrTa₂O₆, LaLuO₃ and a bismuth borate.", "electronic_dielectric_constant": 4.49, "static_dielectric_constant": 13.2, "mean_born_charges_e": {"In": 3.1, "O": -2.09, "Zn": 2.1}}, "notes_on_the_results": {"remarks": ["1 of the 6 melts showed Bragg peaks at first, and ended amorphous only when cooled again, faster."]}, "run_times": ["r²SCAN+rVV10 relaxation, perturbation theory with a field and Allen–Feldman sums in our DFT code (99 atoms): 857 s on 16 vCPUs (AMD EPYC)."]}